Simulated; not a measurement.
{"formula": "Co3RuSb8", "space_group": "P2/m", "property": "plasma frequency and Fermi velocity", "method": {"name": "r²SCAN", "program": "The DFT code and BoltzTraP2 26.3.1", "known_error": "In our tests on 28 metals, its plasma frequencies missed the measured ones by 13% in the median and were mostly too high, most of all in the magnets Fe and FeSn, at 1.7 and 2.6 times the measured."}, "notes": ["BoltzTraP2 interpolated the bands from 588 irreducible k-points. The sums over the Fermi surface are at 300 K, without spin–orbit coupling. The plasma frequency is Drude's, unscreened. All electrons are taken to have one mean free path λ, which isn't calculated. Correlations that make electrons heavier are left out.", "The remaining notes are on the crystal's structure and ground state.", "r²SCAN puts the magnetic metals Cr, Fe and Co too low in energy beside many of their compounds, so one that has been made can seem unstable, most of all where that element is among its competing phases."], "values": {"plasma_frequency_eV": 2.36, "rms_fermi_velocity_1e5_m_per_s": 4.63, "resistivity_times_mean_free_path_1e-16_ohm_m2": 41.9, "lowest_plasma_frequency_eV": 1.12, "highest_plasma_frequency_eV": 3.62, "resistivity_times_mean_free_path_along_best_axis_1e-16_ohm_m2": 17.8, "resistivity_times_mean_free_path_along_worst_axis_1e-16_ohm_m2": 180}, "structure": {"cell": {"a": 5.701, "b": 3.324, "c": 12.951, "beta": 90.1}, "sites": [["Co", "1a", 0, 0, 0], ["Co", "2n", 0.4975, 0.5, 0.7542], ["Ru", "1c", 0, 0, 0.5], ["Sb", "2m", 0.199, 0, 0.1771], ["Sb", "2m", 0.1991, 0, 0.6847], ["Sb", "2n", 0.3011, 0.5, 0.9307], ["Sb", "2n", 0.3178, 0.5, 0.4242]], "relaxed_in": "r²SCAN", "starting_structure": "a calculated one, made by putting other elements into a structure from the Materials Project or the Crystallography Open Database and relaxing it with the learned potential PET-OMat"}, "ground_state": {"method": "r²SCAN", "program": "dft", "energy_above_hull_meV_per_atom": 43, "magnetic_order": "none"}, "notes_on_the_results": {"notes": ["The plasma frequency is 3.62 eV along b, 1.52 at 23° from the normal to the bc plane and 1.12 along [10−1], with a root mean square of 2.36. On their own k-mesh, these sums have 0.20 states per eV and atom at the Fermi level.", "The resistivity times λ is 17.8 × 10⁻¹⁶ Ω m² along b, 102 at 27° from the normal to the bc plane and 180 at 3° from [10−1], with a harmonic mean of 41.9."]}, "run_times": {"this_property": ["r²SCAN single point with band energies, 5 runs (12 atoms, 180 k-points): from 11 s (bands at 85 k-points) to 40 s (bands at 320 k-points) on 16 vCPUs, summing to 2.0 min.", "BoltzTraP2, band interpolation and Boltzmann transport, 3 runs (12 atoms, 7 bands): from 3 s (85 irreducible k-points) to 4 s (588 irreducible k-points) on 4 vCPUs (AMD EPYC), summing to 10 s.", "Together these used 33 vCPU-minutes."]}}